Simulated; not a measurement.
{"formula": "EuSO4", "space_group": "Pnma", "property": "magnetic ordering temperature, exchange couplings and magnons", "method": {"name": "r²SCAN+U (U = 5.4 eV on Eu) linear response, with a classical Monte Carlo", "program": "The DFT code and UppASD 6.0.2", "known_error": "It gave 0.5 to 2.9 times the measured one, and came within a quarter for none."}, "notes": ["These values belong to the calculated collinear order, which may well not be the real one, and another order would have others.", "The spins are turned slightly, with all the electrons free to relax, and the energy is mapped on E = −Σ J e·e over pairs of unit vectors, so a positive J favours parallel spins.", "The Curie–Weiss temperature is much rougher than an ordering temperature, and can have the wrong sign where couplings compete.", "A coupling's neighbours are the number of such pairs that an atom of its first site has, on average.", "With the same couplings, quantum spins S would have mean-field and Curie–Weiss temperatures (S + 1)/S times as large as these classical ones.", "The model leaves out the spins' dipolar energy, which matters where they order at a few kelvin.", "With a U the couplings and magnons may still be too strong. Classical spins order too low, which can hide that in the temperature.", "The remaining notes are on the crystal's structure and ground state.", "r²SCAN can make the volume of a compound of divalent Eu 5% too small.", "Going by its formulas, the lowest mixture of competing phases holds more trivalent Eu than the crystal does. r²SCAN binds that ion too weakly, and so puts the crystal too low against that mixture, by up to about 100 meV per atom.", "r²SCAN puts europium's filled 4f states too high, so the real gap may be much wider than r²SCAN's.", "r²SCAN can choose the wrong magnetic order, or give one to a crystal that really has none."], "caution": "The crystal's structure or ground state is in some doubt; see the notes after the results.", "values": {"curie_temperature_K": 0.88, "mean_field_temperature_K": 1.1, "curie_weiss_temperature_K": 1.1, "model_keeps_the_order": true, "magnon_bandwidth_meV": 0.12, "spin_wave_stiffness_meV_Å2": 0.32, "exchange_stiffness_pJ_per_m": 0.01, "mean_spins_with_what_they_induce_μB": {"Eu": 7.0}, "chief_couplings": [{"pair": "Eu–Eu", "distance_Å": 4.37, "neighbours": 2, "J_meV": 0.01}, {"pair": "Eu–Eu", "distance_Å": 4.5, "neighbours": 4, "J_meV": 0.03}, {"pair": "Eu–Eu", "distance_Å": 4.61, "neighbours": 2, "J_meV": 0.04}, {"pair": "Eu–Eu", "distance_Å": 5.35, "neighbours": 2, "J_meV": 0.01}]}, "measured": ["Measured: Curie-Weiss temperature -4 K.", "Measured: Curie-Weiss temperature -4 K (BaSO4 type, fit over 83-343 K, magnetic susceptibility)."], "structure": {"cell": {"a": 8.35, "b": 5.353, "c": 6.881}, "sites": [["Eu", "4c", 0.184, 0.25, 0.1569], ["S", "4c", 0.0632, 0.25, 0.6842], ["O", "4c", 0.1961, 0.25, 0.5424], ["O", "4c", 0.406, 0.25, 0.9099], ["O", "8d", 0.0783, 0.0248, 0.8107]], "relaxed_in": "r²SCAN", "starting_structure": "a calculated one from the Materials Project"}, "ground_state": {"method": "r²SCAN", "program": "dft", "energy_above_hull_meV_per_atom": 0, "magnetic_order": "ferromagnetic", "kind_of_order_is_decided_in_this_method": false}, "notes_on_the_results": {"notes": ["Europium's couplings are weak, so they can be sensitive to the PAW data, to the U, and to the orbitals on which that acts, which here are orthogonalised pseudo-atomic ones.", "In this calculation it is an insulator.", "All of one atom's couplings add up to: Eu +0.29 meV. The model fades them out between 7 and 14 Å, and each sum is of the faded ones, though the chief couplings are given whole.", "In the model this order is stable against every small turn, so no spiral, canting or other order lies lower.", "The magnons are from linear spin-wave theory without anisotropy. Their stiffness is the geometric mean of three principal values that run from 0.26 to 0.41 meV Å².", "The response is on a k-mesh of 90 points, with a smearing of 0.05 eV.", "The remaining notes are on the crystal's structure and ground state.", "The magnetic order is undecided, since the lowest states are too close to rank with confidence.", "The gap depends on the order: in r²SCAN and on the same k-points, another state, with a net moment of 3.5 μB per formula unit, has a gap that is 0.09 eV wider."]}, "run_times": {"this_property": ["r²SCAN+U single point (24 atoms, 48 k-points, spin-polarised, light settings): 26 s on 4 vCPUs (AMD EPYC).", "r²SCAN+U single point with exchange couplings (24 atoms, 90 k-points, spin-polarised): 14 min on 8 vCPUs (Intel Xeon).", "UppASD, classical Heisenberg Monte Carlo temperature scan with the model's ground state and spin waves (4 spins and 296 couplings per cell, supercells of some thousands of spins): 98 s on 2 vCPUs (AMD EPYC).", "Together these used 1.9 vCPU-hours."]}}